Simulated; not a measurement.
{"formula": "GdRh", "space_group": "Pm-3m", "property": "sound speeds, the Debye temperature, and rough estimates of the thermal conductivity", "method": {"name": "Christoffel's equation for sound, starting from the crystal as relaxed in r²SCAN+D4", "program": "dft", "run_in": "r²SCAN+D4", "by_quantity": ["Debye temperature, longitudinal speed of sound, transverse speed of sound: r²SCAN+D4, from the elastic constants"], "in_general": "The elastic constants, from strained cells in the ground state's own method, give the speeds and the Debye temperature. Cahill's model gives the conductivity of a glass, and Slack's formula a rough one for the crystal, with no scattering calculated and the anharmonicity guessed from Poisson's ratio. In our test on 51 measured crystals, with r²SCAN's elastic constants, Slack's was typically off by a factor of 2.6, either way. The ground state's own program gives the stresses. Our own scripts fit the elastic constants to them, and apply the published formulas."}, "values": {"longitudinal_sound_speed_of_a_polycrystal_in_km/s": 3.83, "shear_sound_speed_of_a_polycrystal_in_km/s": 1.76, "Debye_mean_of_the_sound_speeds_in_km/s": 1.98, "highest_sound_speed_in_any_direction_in_km/s": 3.84, "lowest_sound_speed_in_any_direction_in_km/s": 1.75, "acoustic_impedance_of_a_polycrystal_in_MRayl": 40.9, "Debye_temperature_from_the_elastic_constants_in_K": 217, "least_lattice_thermal_conductivity_at_300_K_by_Cahill's_model_in_W/(m_K)": 0.52, "lattice_thermal_conductivity_at_300_K_by_Slack's_formula_in_W/(m_K)": null}, "structure": {"cell": {"a": 3.434}, "sites": [["Gd", "1a", 0, 0, 0], ["Rh", "1b", 0.5, 0.5, 0.5]], "relaxed_in": "r²SCAN+D4", "starting_structure": "a measured one from the Crystallography Open Database"}, "notes_on_the_results": {"notes": ["Sound, from the elastic constants by the DFT code's r²SCAN+D4: in a polycrystal 3.83 km/s lengthwise and 1.76 in shear, from a bulk modulus of 112 GPa, a shear modulus of 33.1 GPa and a density of 10.67 g/cm³. Its acoustic impedance is 40.9 MRayl.", "The three waves' speeds in km/s are 3.84, 1.75 and 1.75 along a. Over all directions they range from 1.75 to 3.84.", "Debye temperature: 217 K, from a mean speed of 1.98 km/s, which is over the single crystal's directions and weights the slowest waves most.", "Cahill's model gives 0.52 W/(m K) at 300 K for the conductivity that its lattice would have as a glass, which is roughly the least that it could have.", "In r²SCAN+D4 it is a metal, whose electrons carry and scatter heat, so Slack's estimate is left out.", "A scan of these strained cells with the program dftd4 found no sharp step in D4."]}, "run_times": {"this_calculation": ["r²SCAN+D4 relaxation in a fixed cell for the elastic constants, 3 runs (2 atoms, 24×24×24 k-mesh, spin-polarised, 1 step): 23 to 66 s each on 16 vCPUs (AMD EPYC), summing to 2.5 min.", "dftd4, D4 dispersion coefficients under strain (2 atoms): 1 s on 4 vCPUs (AMD EPYC).", "Together these used 40 vCPU-minutes."]}}